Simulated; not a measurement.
{"formula": "Y6C3Te2", "space_group": "C2/m", "property": "magnetic ground state among collinear orders", "method": {"name": "r²SCAN", "program": "dft", "known_error": "On metals with no moment on V to Ni or in an f shell in our tests, it told rightly whether a magnet has a net moment or is an antiferromagnet in 4 of 7, gave moments to 7 of 18 that have no magnetic order, and made weak magnets' moments several times too large. Its competing phases and elements may have used one too. Put on one zero, their energies agreed within 0.13 meV per atom in nine of ten, but about one magnetic run in fifty ended in another state."}, "notes": ["The moments are spins alone, and a site's is that within a sphere whose radius is about 0.4 of its atom's shortest bond.", "A label such as Y1 counts that element's sites, in the structure's order.", "The values with spin–orbit coupling rest on a further run, with no atom moved and the spins started along c. All the others leave it out.", "r²SCAN can give a metal moments that are too large, or that the real one lacks, and can choose the wrong order."], "caution": "Some of these results are doubtful; see the notes after them.", "values": {"magnetic_order": "ferromagnetic", "kind_of_order_is_decided_in_this_method": true, "net_moment_μB_per_formula_unit": 1.25, "magnetisation_T": 0.056, "site_moments_μB": {"Y1": 0.04, "Y2": 0.04}, "spin_polarisation_at_fermi_level_percent": -14, "with_spin_orbit": {"net_spin_moment_μB_per_formula_unit": 1.27}, "without_it_on_the_same_k_points": {"net_spin_moment_μB_per_formula_unit": 1.27}, "list_of_orders": [{"order": "parallel spins", "energy_meV_per_magnetic_atom": 0}, {"order": "no moments", "energy_meV_per_magnetic_atom": 26}]}, "structure": {"cell": {"a": 6.49, "b": 11.252, "c": 7.405, "beta": 107.13}, "sites": [["Y", "4i", 0.2708, 0, 0.8187], ["Y", "8j", 0.228, 0.1674, 0.1851], ["C", "2a", 0, 0, 0], ["C", "4g", 0, 0.3297, 0], ["Te", "4h", 0, 0.1658, 0.5]], "relaxed_in": "r²SCAN", "starting_structure": "a calculated one from the Alexandria database"}, "ground_state": {"method": "r²SCAN", "program": "dft", "energy_above_hull_meV_per_atom": 0}, "notes_on_the_results": {"notes": ["By their coarse meshes of k-points, the list's energies can be several meV off.", "The polarisation is averaged over about 0.1 eV, and is negative since it favours the minority spin.", "The pairs that Te bridges at over 140° are Y–Te–Y at 6.22 Å (179°).", "This is the lowest state found from seven collinear starts. The list's distances and energies, per Y, are from rougher runs with fewer k-points, on the structure relaxed from parallel spins. With the two compared states relaxed and with the full k-points, the best other state lies 24 meV per Y higher. Most of the moment lies outside the spheres of the atoms that count as magnetic, so these energies aren't couplings between those atoms' spins."]}}